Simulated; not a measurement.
{"material": "amorphous SiO₂/largely crystalline HfO₂ with an oxide layer of 75% Sn and 25% Y", "family": "dipole layers between amorphous silica and largely crystalline hafnia", "design": {"dopant": "Sn", "codopant": "Y", "share": 25}, "added_cations_1e14_per_cm2": {"Sn": 5.44, "Y": 1.81}, "method": "Learned potentials made this structure. NEP89 quenched the two films, and PET-MAD relaxed them, and then, with every mass set to 25 u, melted the middle of the stack at 5000 K, held it at 3200 K for 4.5 ps, cooled it to 1400 K in 9 ps and then to 100 K, and relaxed it. r²SCAN at 500 eV (PAW, Γ point, dipole correction) then relaxed it for up to 12 steps, towards 0.12 eV/Å. Atoms tagged 0 stayed where the potentials put them, and those tagged 2 moved as one body. The undoped stacks' and crystalline oxides' values were calculated beforehand in the DFT code, with the same PAW files. A threshold shift is the vacuum step of a blank, which is the same stack with a layer of HfO₂, less this stack's.", "check_against_measurements": "This method missed its check: for six elements, differences between mean shifts were 0.32 V off, where 0.25 was allowed and predicting no change gives 0.44. That supports a large change's direction, and not its size. The other quantities are unchecked. No measured shift was compared for Sn. Measured with Y alone, in other stacks: −0.14 V for 0.1 nm of its oxide, and −0.22 V for 0.7 nm (Zheng et al., IEEE Transactions on Electron Devices, 2022).", "limits": "There is no silicon channel, gate metal or fixed charge, and the layer was put at the interface by hand. The potentials have no explicit long-range electrostatics. PET-MAD's energies favour large dipoles more than r²SCAN's do, so it probably exaggerates differences between layers. The slab's free faces can set its gap. The melt's height is fixed by an assumed volume for each oxide, which the added thickness mostly repeats.", "note": "This is one small glass. Its step scatters from glass to glass by 0.6 to 1.2 V, depending on the layer, so only the mean of many is a prediction. A state's shares are as the DFT code divides it among the atoms, and another division would give other shares.", "zero_of_the_shifts": "The blank only adds HfO₂ to HfO₂, which should shift nothing, yet its vacuum step lies 0.26 ± 0.05 V from that of the stack with no layer, for an unknown cause. So the zero of these shifts is unsure by about that much, and those from the blank were mostly more negative than the measured ones. This layer's mean shift is negative from the blank and positive from the stack with no layer, so the calculation doesn't show which way it moves a threshold.", "threshold_shift_of_all_cells_V": {"mean": -0.056, "standard_error": 0.067, "cells": 123, "mean_from_the_stack_with_no_layer": 0.187}, "r2SCAN": {"vacuum_step_hafnia_less_silica_eV": -1.556, "slab_gap_eV": 2.768, "highest_filled_state_shares": {"Si": 0.0, "O": 0.95, "Hf": 0.03, "Sn": 0.01, "Y": 0.0}, "lowest_empty_state_shares": {"Si": 0.02, "O": 0.56, "Hf": 0.02, "Sn": 0.39, "Y": 0.01}, "threshold_shift_V": -0.049, "largest_force_left_eV_per_angstrom": 0.115, "dopants": {"Sn": {"effective_coordination_number": 4.86, "oxygen_bond_angstrom": 2.016, "share_of_its_oxygens_on_Si": 0.45, "share_of_its_oxygens_on_Hf": 0.36}, "Y": {"effective_coordination_number": 5.52, "oxygen_bond_angstrom": 2.285, "share_of_its_oxygens_on_Si": 0.4, "share_of_its_oxygens_on_Hf": 0.4}}, "Si_O_Si_bridges": 42, "oxygens_on_one_Si": 12, "O_O_bonds": 0}, "structure_from_the_learned_potentials": {"cell_angstrom": [10.5, 10.5, 30.0], "elements": "Si Si O O Si O O Si O Si Si Si O O O O Si Si O O O O Si O O O O O Si O Si O O O O O Si O Si O Si O O O O O O O O O Si O Si Si Si Si O Si O O O O O Si Si O O O O O O Si O Hf O Hf O O O O O O O O O Hf O Hf Hf O O O O O O Hf Hf O Hf Hf O O O O O O Hf Hf O Hf Hf Hf O O Hf O Hf O O Hf O Hf O O Hf Hf O Hf O O O O O O Hf O O O O Hf O Hf O O Sn O O Sn O Y Sn O O O O O O O O Y O Sn O O Sn Sn O", "tags": "01100001000110100010110101011010010101101011100000010111000111101101010122212111112121121221121211112112222111212221222222221211222111221122111111111111111111111111111", "positions_angstrom": [[4.136, 7.156, 6.657], [8.137, 0.218, 14.338], [7.54, 2.838, 11.525], [8.192, 3.64, 8.975], [0.783, 10.255, 6.309], [3.46, 0.611, 9.341], [5.888, 6.121, 8.876], [2.742, 6.751, 11.139], [10.328, 5.417, 8.254], [1.398, 2.364, 6.802], [1.23, 7.497, 6.228], [7.321, 8.302, 13.287], [1.965, 5.273, 14.155], [1.045, 3.868, 6.378], [2.412, 2.85, 10.106], [9.166, 0.664, 9.174], [3.33, 0.616, 7.734], [4.938, 7.411, 9.272], [2.539, 7.389, 12.591], [4.761, 0.127, 7.194], [8.012, 1.789, 13.966], [5.87, 8.224, 13.982], [5.347, 4.935, 7.853], [3.162, 1.141, 12.001], [4.253, 4.158, 8.763], [6.653, 4.032, 13.718], [7.31, 9.97, 7.41], [1.41, 6.838, 10.188], [8.892, 6.723, 11.28], [4.71, 5.647, 6.538], [8.578, 3.62, 10.546], [0.608, 2.029, 8.183], [0.932, 1.259, 5.674], [1.03, 0.695, 10.423], [3.703, 7.352, 8.216], [3.08, 5.179, 11.038], [5.804, 9.42, 7.478], [4.625, 3.207, 11.328], [3.67, 5.599, 16.98], [8.168, 1.87, 7.028], [10.438, 1.57, 9.595], [9.794, 10.191, 6.905], [5.602, 1.686, 13.073], [10.021, 7.01, 12.416], [9.99, 7.238, 17.277], [0.265, 6.257, 5.785], [1.03, 7.616, 7.857], [5.348, 8.243, 6.41], [2.071, 10.156, 7.327], [5.714, 8.797, 8.982], [7.937, 3.423, 7.402], [9.979, 2.792, 10.559], [8.584, 0.428, 7.652], [2.541, 1.274, 10.5], [3.629, 3.91, 10.252], [9.925, 7.103, 14.027], [6.418, 3.913, 7.225], [10.377, 4.962, 6.692], [2.784, 7.264, 5.8], [4.162, 7.451, 10.67], [8.48, 7.82, 14.407], [8.693, 5.126, 11.111], [2.557, 6.678, 16.562], [0.256, 6.779, 9.022], [6.962, 2.594, 13.016], [7.544, 7.44, 11.903], [2.973, 2.084, 7.104], [9.414, 7.282, 9.829], [0.846, 8.879, 5.458], [1.612, 5.564, 18.938], [8.918, 4.305, 6.447], [4.158, 2.311, 12.628], [3.55, 0.286, 24.478], [10.169, 7.283, 23.015], [6.036, 2.034, 22.715], [8.414, 5.502, 20.378], [6.033, 5.533, 22.722], [7.237, 9.233, 18.65], [9.858, 5.656, 14.703], [7.413, 3.72, 20.665], [4.674, 3.87, 20.733], [4.663, 9.072, 19.08], [0.784, 9.032, 22.722], [9.967, 1.971, 18.927], [0.782, 5.534, 22.728], [0.627, 7.35, 19.125], [7.201, 10.174, 15.603], [2.256, 2.034, 24.107], [5.908, 0.256, 19.215], [8.798, 3.782, 24.483], [8.759, 2.039, 22.519], [3.08, 4.032, 16.914], [9.911, 0.292, 20.874], [3.512, 2.041, 22.523], [7.129, 1.955, 18.89], [10.169, 3.784, 23.012], [3.208, 1.996, 20.464], [6.8, 5.499, 18.996], [0.652, 3.692, 19.061], [8.574, 1.992, 20.412], [6.034, 9.033, 22.719], [9.628, 10.416, 14.867], [9.951, 3.768, 20.838], [3.51, 9.032, 22.526], [3.547, 3.783, 24.481], [8.756, 5.533, 22.526], [2.255, 5.532, 24.111], [3.219, 8.987, 20.443], [7.334, 0.26, 20.716], [8.455, 9.082, 20.452], [2.255, 9.032, 24.11], [0.682, 0.257, 19.081], [8.798, 0.286, 24.473], [8.796, 7.284, 24.485], [7.504, 9.032, 24.107], [9.89, 7.175, 20.754], [10.172, 0.284, 23.006], [6.357, 3.782, 24.532], [3.507, 5.533, 22.525], [7.506, 2.034, 24.103], [3.547, 7.283, 24.48], [4.922, 0.284, 23.008], [6.359, 0.286, 24.532], [1.107, 3.782, 24.538], [3.172, 5.578, 20.388], [7.504, 5.532, 24.11], [4.704, 5.651, 15.701], [6.019, 3.655, 19.162], [1.109, 0.285, 24.533], [1.106, 7.286, 24.542], [6.356, 7.284, 24.535], [2.061, 1.942, 18.587], [4.664, 0.345, 20.892], [1.837, 8.95, 18.911], [4.918, 3.783, 23.007], [8.758, 9.03, 22.524], [2.123, 3.716, 20.535], [4.638, 7.155, 20.772], [0.784, 2.035, 22.719], [4.919, 7.281, 23.009], [4.586, 1.987, 18.966], [5.895, 7.401, 18.963], [9.561, 5.077, 18.73], [2.098, 7.266, 20.725], [2.533, 7.132, 14.551], [0.409, 10.311, 17.104], [3.479, 3.052, 13.873], [9.621, 5.368, 16.647], [5.85, 7.769, 16.981], [8.947, 9.18, 16.881], [6.214, 4.403, 15.564], [9.792, 9.131, 18.986], [5.528, 3.184, 16.978], [0.463, 3.878, 16.706], [0.664, 8.031, 14.615], [4.281, 5.771, 18.502], [2.271, 1.711, 15.741], [4.828, 0.267, 16.959], [7.377, 7.365, 20.465], [1.286, 10.225, 15.241], [7.744, 4.914, 16.568], [3.77, 1.988, 17.104], [7.731, 9.86, 13.013], [2.119, 0.297, 20.611], [1.984, 3.669, 15.207], [5.296, 9.164, 15.713], [3.311, 8.964, 15.103]]}, "structure_after_r2SCAN": {"cell_angstrom": [10.5, 10.5, 30.0], "elements": "Si Si O O Si O O Si O Si Si Si O O O O Si Si O O O O Si O O O O O Si O Si O O O O O Si O Si O Si O O O O O O O O O Si O Si Si Si Si O Si O O O O O Si Si O O O O O O Si O Hf O Hf O O O O O O O O O Hf O Hf Hf O O O O O O Hf Hf O Hf Hf O O O O O O Hf Hf O Hf Hf Hf O O Hf O Hf O O Hf O Hf O O Hf Hf O Hf O O O O O O Hf O O O O Hf O Hf O O Sn O O Sn O Y Sn O O O O O O O O Y O Sn O O Sn Sn O", "tags": "01100001000110100010110101011010010101101011100000010111000111101101010122212111112121121221121211112112222111212221222222221211222111221122111111111111111111111111111", "positions_angstrom": [[4.136, 7.156, 6.657], [8.259, 0.008, 14.181], [7.653, 2.612, 11.376], [8.192, 3.64, 8.975], [0.783, 10.255, 6.309], [3.46, 0.611, 9.341], [5.888, 6.121, 8.876], [2.756, 6.694, 11.112], [10.328, 5.417, 8.254], [1.398, 2.364, 6.802], [1.23, 7.497, 6.228], [7.378, 8.138, 13.141], [1.974, 5.003, 13.968], [1.045, 3.868, 6.378], [2.415, 2.84, 10.131], [9.166, 0.664, 9.174], [3.33, 0.616, 7.734], [4.938, 7.411, 9.272], [2.506, 7.309, 12.565], [4.761, 0.127, 7.194], [8.079, 1.591, 13.859], [5.912, 8.017, 13.767], [5.347, 4.935, 7.853], [3.169, 1.109, 11.995], [4.253, 4.158, 8.763], [6.702, 3.821, 13.442], [7.31, 9.97, 7.41], [1.427, 6.752, 10.161], [8.912, 6.62, 11.189], [4.71, 5.647, 6.538], [8.644, 3.543, 10.505], [0.608, 2.029, 8.183], [0.932, 1.259, 5.674], [1.042, 0.655, 10.425], [3.703, 7.352, 8.216], [3.168, 5.138, 11.066], [5.804, 9.42, 7.478], [4.701, 3.102, 11.224], [3.722, 5.241, 16.778], [8.168, 1.87, 7.028], [10.462, 1.536, 9.583], [9.794, 10.191, 6.905], [5.717, 1.434, 12.845], [10.067, 6.915, 12.285], [10.067, 6.731, 17.031], [0.265, 6.257, 5.785], [1.03, 7.616, 7.857], [5.348, 8.243, 6.41], [2.071, 10.156, 7.327], [5.714, 8.797, 8.982], [7.937, 3.423, 7.402], [10.074, 2.788, 10.525], [8.584, 0.428, 7.652], [2.542, 1.262, 10.496], [3.661, 3.873, 10.244], [9.947, 6.839, 13.887], [6.418, 3.913, 7.225], [10.377, 4.962, 6.692], [2.784, 7.264, 5.8], [4.152, 7.443, 10.663], [8.52, 7.601, 14.275], [8.73, 5.028, 11.092], [2.571, 6.325, 16.464], [0.256, 6.779, 9.022], [7.068, 2.355, 12.847], [7.547, 7.284, 11.767], [2.973, 2.084, 7.104], [9.401, 7.269, 9.777], [0.846, 8.879, 5.458], [1.806, 5.09, 18.643], [8.918, 4.305, 6.447], [4.312, 2.185, 12.522], [3.839, -0.19, 24.109], [10.458, 6.808, 22.646], [6.325, 1.559, 22.346], [8.661, 5.05, 20.03], [6.322, 5.058, 22.353], [7.506, 8.78, 18.315], [9.807, 5.344, 14.425], [7.672, 3.254, 20.306], [4.944, 3.413, 20.381], [4.933, 8.628, 18.715], [1.073, 8.556, 22.354], [10.23, 1.499, 18.572], [1.071, 5.059, 22.359], [0.906, 6.926, 18.716], [7.38, 9.874, 15.433], [2.546, 1.559, 23.738], [6.179, -0.181, 18.859], [9.087, 3.307, 24.114], [9.048, 1.564, 22.15], [3.171, 3.674, 16.691], [10.187, -0.179, 20.511], [3.801, 1.565, 22.154], [7.394, 1.509, 18.508], [10.458, 3.308, 22.643], [3.484, 1.539, 20.123], [7.029, 5.06, 18.667], [0.882, 3.229, 18.709], [8.837, 1.535, 20.046], [6.323, 8.557, 22.35], [9.784, 10.203, 14.573], [10.225, 3.296, 20.486], [3.799, 8.556, 22.157], [3.836, 3.308, 24.112], [9.045, 5.057, 22.158], [2.544, 5.057, 23.742], [3.493, 8.538, 20.078], [7.611, -0.184, 20.354], [8.736, 8.63, 20.083], [2.544, 8.557, 23.741], [0.949, -0.206, 18.724], [9.087, -0.189, 24.104], [9.086, 6.808, 24.116], [7.794, 8.556, 23.738], [10.168, 6.695, 20.354], [10.462, -0.192, 22.637], [6.646, 3.307, 24.164], [3.796, 5.057, 22.156], [7.795, 1.559, 23.734], [3.836, 6.807, 24.111], [5.211, -0.191, 22.64], [6.648, -0.19, 24.164], [1.396, 3.306, 24.17], [3.394, 5.116, 20.071], [7.793, 5.057, 23.741], [4.69, 5.381, 15.45], [6.286, 3.2, 18.805], [1.398, -0.191, 24.164], [1.396, 6.81, 24.174], [6.645, 6.809, 24.166], [2.325, 1.481, 18.206], [4.945, -0.115, 20.528], [2.126, 8.518, 18.533], [5.208, 3.308, 22.638], [9.048, 8.554, 22.156], [2.382, 3.233, 20.175], [4.907, 6.713, 20.434], [1.074, 1.56, 22.35], [5.208, 6.806, 22.64], [4.848, 1.557, 18.625], [6.163, 6.956, 18.654], [9.717, 4.486, 18.372], [2.363, 6.831, 20.347], [2.558, 6.826, 14.476], [0.651, 9.896, 16.747], [3.831, 2.972, 13.838], [9.656, 4.889, 16.346], [6.099, 7.326, 16.658], [9.185, 8.768, 16.516], [6.192, 4.123, 15.27], [10.081, 8.686, 18.619], [5.605, 2.799, 16.62], [0.574, 3.456, 16.336], [0.664, 7.709, 14.576], [4.473, 5.379, 18.219], [2.475, 1.373, 15.37], [4.995, -0.102, 16.683], [7.649, 6.92, 20.135], [1.441, 9.949, 14.861], [7.817, 4.285, 16.27], [3.922, 1.601, 16.796], [7.805, 9.678, 12.847], [2.393, -0.152, 20.25], [2.119, 3.364, 14.968], [5.425, 8.792, 15.543], [3.407, 8.61, 14.999]]}, "run_times": ["melt and quench of 2 cells with the learned potential PET-MAD, 64 runs (167 atoms): 2,192 to 5,399 s each on 4 vCPUs (AMD EPYC, Intel Xeon).", "r²SCAN relaxation, 127 runs (167 atoms): 117 to 1,279 s each on 16 vCPUs (AMD EPYC, Intel Xeon).", "HSE06 single point, 4 runs (167 atoms): 496 to 995 s each on 16 vCPUs (AMD EPYC, Intel Xeon)."]}